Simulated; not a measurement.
{"formula": "CeCuSe2", "space_group": "P2_1/c", "property": "orbital make-up of the electronic states", "method": {"name": "r²SCAN, with Löwdin's projections of the states", "program": "our DFT code", "known_error": "In our tests on 61 crystals, our DFT code and VASP agreed within 0.05 eV on a centre and 1 point on a share nine times in ten, but another choice of orbitals often changes a share by 10 to 60% of itself, and typically moves a centre by 0.1 eV, or by 0.3 for an early metal's d and 0.7 for a metal's p."}, "notes": ["Our DFT code projects the states on free atoms' orbitals, made orthogonal by Löwdin's method, and our own script averages over energy, so counts and shares are approximate.", "A shell's centre is the mean energy of the middle 80% of its filled states, over all its element's atoms, and its marks are the means around their 10% and 90% points. Its count includes its share of the bonds, so a formally empty shell has one too.", "Energies are from the valence-band top, and states are counted down to −12 eV, or −17 for Ce 5d and Se 4p. A shell may have gaps between its marks, so its centre is a mean and needn't be a level. Weight in a distant band can pull a mark far out, and the centre too.", "The shares of the highest filled and the lowest empty state are means over any states that are degenerate with them. Those within 0.3 eV can differ, since a flatter band nearby can outweigh that state.", "The rest of the states lies in shells that aren't named, such as most elements' outer s, or in no orbital, as between the atoms. Most metals' empty p shells aren't projected on, so their neighbours' counts and shares take in part of that weight.", "The d shell of Ce is wide enough to take in part of the neighbours' states, so its weight in the filled states can be too high.", "These states are calculated without spin–orbit coupling, which would split Ce 4f and Se 4p.", "The remaining notes are on the crystal's structure and ground state.", "r²SCAN leaves the 4f electron of trivalent Ce at the Fermi level, which can make an insulator a metal. A partly filled 4f shell has several states in r²SCAN, and a calculation can end in one that is up to 0.1 eV per atom above the lowest.", "Beside the open 4f shell of trivalent Ce, Eu or Yb, the gap in r²SCAN usually opens at the 4f levels, and was 4 to 8 times too narrow in our tests on five oxides.", "r²SCAN can choose the wrong magnetic order, or give one to a crystal that really has none."], "caution": "The crystal's structure or ground state is in some doubt; see the notes after the results.", "structure": {"cell": {"a": 6.808, "b": 7.519, "c": 7.197, "beta": 97.25}, "sites": [["Ce", "4e", 0.1922, 0.0497, 0.3025], ["Cu", "4e", 0.4306, 0.6574, 0.4531], ["Se", "4e", 0.0883, 0.7244, 0.4979], ["Se", "4e", 0.4082, 0.1144, 0.721]], "relaxed_in": "r²SCAN", "starting_structure": "a measured one from the Crystallography Open Database"}, "values": {"filled_shells": {"Ce 5d": {"electrons_per_atom": 1.8, "centre_eV": null, "lower_mark_eV": null, "upper_mark_eV": -1.6}, "Ce 4f": {"electrons_per_atom": 1.2, "centre_eV": -0.38, "lower_mark_eV": -2.2, "upper_mark_eV": -0.1}, "Cu 3d": {"electrons_per_atom": 9.8, "centre_eV": -2.59, "lower_mark_eV": -4.1, "upper_mark_eV": -1.5}, "Se 4p": {"electrons_per_atom": 4.7, "centre_eV": -3.43, "lower_mark_eV": -5.2, "upper_mark_eV": -1.4}}, "shares_within_0.3_eV_of_the_valence_band_top_percent": {"Ce 4f": 96, "Se 4p": 2, "Ce 5d": 1, "Cu 3d": 1, "the rest": 1}, "shares_within_0.3_eV_of_the_conduction_band_bottom_percent": {"Ce 4f": 91, "Ce 5d": 5, "Se 4p": 1, "the rest": 3}, "shares_of_the_highest_filled_state_percent": {"Ce 4f": 77, "Se 4p": 17, "Cu 3d": 4, "Ce 5d": 1, "the rest": 1}, "shares_of_the_lowest_empty_state_percent": {"Ce 4f": 48, "Ce 5d": 20, "Se 4p": 5, "Cu 3d": 3, "the rest": 24}, "other_spins_edge_below_the_valence_band_top_eV": 0.49, "other_spins_edge_above_the_conduction_band_bottom_eV": 0.17, "top_and_bottom_have_opposite_spins": false}, "ground_state": {"method": "r²SCAN", "program": "our DFT code", "energy_above_hull_meV_per_atom": 0, "magnetic_order": "ferromagnetic", "kind_of_order_is_decided_in_this_method": false}, "notes_on_the_results": {"notes": ["Part of Ce 5d lies far down, among the s bands, which pull its lower mark down to −11.7 eV, and can pull its centre too, which comes out at −4.11 eV, so neither is given as a value.", "The remaining notes are on the crystal's structure and ground state.", "The magnetic order is undecided, since the lowest states are too close to rank with confidence.", "The gap depends on the order: in r²SCAN and on the same k-points, another state, with opposed spins and no net moment, has a gap that is 0.12 eV wider."]}, "run_times": {"this_property": ["Our DFT code, r²SCAN single point with density of states (16 atoms, 80 k-points, 8×8×8 k-mesh for the density of states, spin-polarised): 12 min on 16 vCPUs (AMD EPYC)."]}}